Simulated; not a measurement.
{"formula": "WMnP", "space_group": "Pnma", "property": "magnetic ordering temperature, exchange couplings and magnons", "method": {"name": "r²SCAN linear response, with a classical Monte Carlo", "program": "The DFT code and UppASD 6.0.2"}, "notes": ["The spins are turned slightly, with all the electrons free to relax, and the energy is mapped on E = −Σ J e·e over pairs of unit vectors, so a positive J favours parallel spins.", "The Curie–Weiss temperature is much rougher than an ordering temperature, and can have the wrong sign where couplings compete.", "A coupling's neighbours are the number of such pairs that an atom of its first site has, on average.", "The values leave out spin–orbit coupling.", "The remaining notes are on the crystal's structure and ground state.", "r²SCAN can give a metal moments that are too large, or that the real one lacks, and can choose the wrong order."], "caution": "Some of these results are doubtful; see the notes after them.", "structure": {"cell": {"a": 5.793, "b": 3.733, "c": 6.98}, "sites": [["W", "4c", 0.0408, 0.25, 0.1681], ["Mn", "4c", 0.1382, 0.25, 0.5543], ["P", "4c", 0.2534, 0.25, 0.865]], "relaxed_in": "r²SCAN", "starting_structure": "a calculated one from the Alexandria database"}, "values": {"neel_temperature_K": 571, "mean_field_temperature_K": 736, "curie_weiss_temperature_K": 7.6, "model_keeps_the_order": true, "magnon_bandwidth_meV": 323, "fastest_magnon_speed_km_per_s": 56, "slowest_magnon_speed_km_per_s": 38, "mean_spins_with_what_they_induce_μB": {"Mn": 2.01}, "chief_couplings": [{"pair": "Mn–Mn", "distance_Å": 2.57, "neighbours": 2, "spins": "parallel", "J_meV": 40.8}, {"pair": "Mn–Mn", "distance_Å": 3.73, "neighbours": 2, "spins": "parallel", "J_meV": -1.7}, {"pair": "Mn–Mn", "distance_Å": 3.98, "neighbours": 2, "spins": "opposed", "J_meV": -18.7}, {"pair": "Mn–Mn", "distance_Å": 4.16, "neighbours": 4, "spins": "opposed", "J_meV": -1.1}, {"pair": "Mn–Mn", "distance_Å": 4.65, "neighbours": 2, "spins": "parallel", "J_meV": 6.3}, {"pair": "Mn–Mn", "distance_Å": 5.14, "neighbours": 2, "spins": "opposed", "J_meV": -13.6}, {"pair": "Mn–Mn", "distance_Å": 5.46, "neighbours": 4, "spins": "opposed", "J_meV": -9.4}, {"pair": "Mn–Mn", "distance_Å": 5.99, "neighbours": 4, "spins": "opposed", "J_meV": 2.9}, {"pair": "Mn–Mn", "distance_Å": 6.98, "neighbours": 2, "spins": "parallel", "J_meV": 3.4}]}, "ground_state": {"method": "r²SCAN", "program": "dft", "energy_above_hull_meV_per_atom": 107, "magnetic_order": "antiferromagnetic"}, "notes_on_the_results": {"notes": ["In this calculation it is a metal. The moment on W (0.34 μB) counts as induced, and not as a spin. Induced moments are by Hirshfeld's partitioning.", "All of one atom's couplings add up to: Mn +190 meV. In such a sum each counts as positive where it favours this order. The model fades them out between 12 and 24 Å, and each sum is of the faded ones, though the chief couplings are given whole. In the model, parallel spins lie 94 meV per spin above this order, with the structure held.", "In the model this order is stable against every small turn, so no spiral, canting or other order lies lower.", "The magnons are from linear spin-wave theory without anisotropy. The higher magnons would be broadened by the electrons' spin flips.", "The response is on a k-mesh of 686 points, with a smearing of 0.1 eV.", "A metal's distant couplings converge slowly. In our test on 142 metals of up to 16 atoms, by the force theorem, a k-mesh 1.5 times as fine, with the couplings faded out by 36 Å, changed the mean-field temperature by a median 1%. It changed those stiffnesses and magnon speeds that we would give as values by a median 3%, and one in ten by over 14%, and it reversed the order's stability against small turns in 9 of the metals."]}, "run_times": {"this_property": ["r²SCAN single point (12 atoms, 108 k-points, spin-polarised, light settings): 16 s on 4 vCPUs (AMD EPYC).", "r²SCAN single point with exchange couplings (12 atoms, 686 k-points, spin-polarised): 16 min on 16 vCPUs (Intel Xeon).", "UppASD, classical Heisenberg Monte Carlo temperature scan with the model's ground state and spin waves (4 spins and 3,060 couplings per cell, supercells of some thousands of spins): 5.9 min on 4 vCPUs (AMD EPYC).", "Together these used 4.8 vCPU-hours."]}}